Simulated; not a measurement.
{"formula": "MgSO4", "space_group": "Pnma", "property": "refractive index and optical absorption", "method": {"name": "r²SCAN by independent particles, moved to HSE06's gap, without excitons, local fields, phonons or spin–orbit coupling", "program": "dft", "known_error": "In our tests on 54 crystals with direct gaps over 1.2 eV, it missed the refractive index measured below the gap by 3% on average, while Abbe numbers were about a quarter too high, and absorption near the edge was often only half the measured."}, "notes": ["The onsets share the error of HSE06's gap. In our tests on 19 crystals other than halides to which it gave over 6 eV, HSE06 missed the measured gap, mostly an edge of absorption, by 0.65 eV on average, and was usually too narrow.", "The remaining notes are on the crystal's structure and ground state.", "The gap in r²SCAN is typically 20 to 30% too narrow, by our tests."], "structure": {"cell": {"a": 8.611, "b": 6.66, "c": 4.756}, "sites": [["Mg", "4a", 0, 0, 0], ["S", "4c", 0.1788, 0.25, 0.476], ["O", "4c", 0.1244, 0.25, 0.7728], ["O", "4c", 0.3529, 0.25, 0.4613], ["O", "8d", 0.1249, 0.0674, 0.3367]], "relaxed_in": "r²SCAN", "starting_structure": "a measured one from the Crystallography Open Database"}, "values": {"refractive_index_at_long_wavelengths": 1.59, "electronic_permittivity": 2.52, "refractive_index_at_589_nm": 1.6, "refractive_index_at_589_nm_by_polarisation": {"along a": 1.59, "along b": 1.61, "along c": 1.6}, "birefringence_at_long_wavelengths": 0.017, "birefringence_at_589_nm": 0.018, "abbe_number": 91, "onset_of_direct_absorption_at_1_per_μm_eV": 9.12, "onset_above_band_gap_eV": 1.28, "onset_of_direct_absorption_at_10_per_μm_eV": 9.88, "direct_absorption_at_589_nm_per_μm": 0, "efficiency_of_an_ideal_solar_cell_0.5_μm_thick_by_direct_absorption_percent": 0.0}, "measured": ["Measured on MgSO4 (phase not stated): refractive index 1.56 (293 K).", "Measured on MgSO4 (orthorhombic): refractive index 1.56 (at 589 nm, 298 K).", "Measured on MgSO4 (phase not stated): refractive index 1.568 (at 589 nm).", "Measured on MgSO4 (orthorhombic, Cmcm): refractive index 1.56 (at 589 nm, single value).", "Measured on MgSO4 (rhombic): refractive index 1.56 (at 589 nm)."], "ground_state": {"method": "r²SCAN", "program": "dft", "energy_above_hull_meV_per_atom": 5, "magnetic_order": "none"}, "notes_on_the_results": {"notes": ["Every transition is moved up by 1.21 eV, which makes the least direct gap 7.89 eV, as in HSE06. The band gap in HSE06 is 7.84 eV, and without phonons nothing is absorbed between the two.", "The transition across r²SCAN's least direct gap, at Γ, is weak: its Kane energy 2|p|²/m is 0.02 eV, as a mean over polarisations (0.00 along a, 0.00 along b and 0.05 along c). That is summed over the 2 transitions within about 0.03 eV of the lowest. The first transition at that point whose mean Kane energy is 1 eV or more lies 1.67 eV higher.", "Direct absorption that is under 1 per μm, but can still matter in a thick piece, begins at the least direct gap of 7.89 eV.", "The polarisations' onsets lie close together: their spread, from where one reaches 1 per μm to where all do, is 0.06 eV.", "Up to 15 eV, the mean ε₂, smoothed, has peaks of 4.1 at 11.7 eV and 3.3 at 13.9 eV.", "The remaining notes are on the crystal's structure and ground state.", "The crystal lies 5 meV per atom above another structure of this formula, a measured one (COD 2300128) in space group Cmcm."]}, "run_times": {"this_property": ["HSE06 single point with band energies (24 atoms, 24 k-points, bands at 2 k-points): 20 s on 16 vCPUs (AMD EPYC).", "r²SCAN single point with independent-particle optics, 2 runs (24 atoms, 72 k-points): 13 s (1 k-point for the optics, 49 empty bands) and 3.6 min (72 empty bands) on 4 vCPUs (AMD EPYC).", "Together these used 20 vCPU-minutes."]}}